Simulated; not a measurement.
{"formula": "Y5Si2Te2", "space_group": "Cmce", "property": "orbital make-up of the electronic states", "method": {"name": "r²SCAN+rVV10, with Löwdin's projections of the states", "program": "our DFT code", "known_error": "In our tests on 61 crystals, our DFT code and VASP agreed within 0.05 eV on a centre and 1 point on a share nine times in ten, but another choice of orbitals often changes a share by 10 to 60% of itself, and typically moves a centre by 0.1 eV, or by 0.3 for an early metal's d and 0.7 for a metal's p."}, "notes": ["Our DFT code projects the states on free atoms' orbitals, made orthogonal by Löwdin's method, and our own script averages over energy, so counts and shares are approximate.", "A shell's centre is the mean energy of the middle 80% of its filled states, over all its element's atoms, and its marks are the means around their 10% and 90% points. Its count includes its share of the bonds, so a formally empty shell has one too.", "Energies are from the Fermi level, and states are counted down to −17 eV. A shell may have gaps between its marks, so its centre is a mean and needn't be a level. Weight in a distant band can pull a mark far out, and the centre too.", "Densities of states are of both spins, and are converged to about 5%, except beside narrow peaks and in dips. Those at the Fermi level are averaged over about 0.1 eV, so beside a steep edge they take in its tail.", "The rest of the states lies in shells that aren't named, such as most elements' outer s, or in no orbital, as between the atoms. Most metals' empty p shells aren't projected on, so their neighbours' counts and shares take in part of that weight.", "The d shell of Y is wide enough to take in part of the neighbours' states, so its weight in the filled states and at the Fermi level can be too high.", "These states are calculated without spin–orbit coupling, which would split Te 5p.", "The remaining notes are on the crystal's structure and ground state.", "r²SCAN+rVV10 can give a metal moments that are too large, or that the real one lacks, and can choose the wrong order."], "values": {"filled_shells": {"Y 4d": {"electrons_per_atom": 2.2, "centre_eV": -2.41, "lower_mark_eV": null, "upper_mark_eV": -0.2}, "Si 3p": {"electrons_per_atom": 3.1, "centre_eV": -2.46, "lower_mark_eV": -4.2, "upper_mark_eV": -1.4}, "Te 5s": {"electrons_per_atom": 1.6, "centre_eV": -12.63, "lower_mark_eV": -12.9, "upper_mark_eV": -11.9}, "Te 5p": {"electrons_per_atom": 4.5, "centre_eV": -4.34, "lower_mark_eV": -5.4, "upper_mark_eV": -2.9}}, "states_at_the_fermi_level_per_eV_per_atom": 0.62, "mean_states_per_eV_per_atom_in_ranges_from_the_fermi_level": {"−1.5 to 0 eV": 0.37, "−0.3 to 0 eV": 0.6, "0 to 0.3 eV": 0.6, "0 to 1.5 eV": 0.65}, "shares_at_the_fermi_level_percent": {"Y 4d": 85, "Si 3p": 4, "Te 5p": 2, "the rest": 9}, "states_at_the_fermi_level_per_eV_per_atom_of_its_element": {"Y 4d": 0.94, "Si 3p": 0.11, "Te 5s": 0.011, "Te 5p": 0.059}}, "structure": {"cell": {"a": 15.144, "b": 7.802, "c": 7.782}, "sites": [["Y", "4a", 0, 0, 0], ["Y", "16g", 0.1244, 0.1651, 0.3337], ["Si", "8f", 0, 0.1319, 0.6309], ["Te", "8d", 0.206, 0, 0]], "relaxed_in": "r²SCAN+rVV10", "starting_structure": "a calculated one from the Alexandria database"}, "ground_state": {"method": "r²SCAN+rVV10", "program": "our DFT code", "energy_above_hull_meV_per_atom": 38, "magnetic_order": "ferromagnetic"}, "notes_on_the_results": {"notes": ["Part of Y 4d lies far down, among the s bands, which pull its lower mark down to −7.1 eV, so that isn't given as a value.", "Within 1.5 eV of the Fermi level the density of states, per eV and atom and averaged over about 0.1 eV, is highest (0.85) at +0.45 eV. Unaveraged, it is under 0.002, as in a gap or a very light band, from about −1.53 to −1.18 eV."]}, "run_times": {"this_property": ["Our DFT code, r²SCAN+rVV10 single point with density of states (18 atoms, 5×5×5 k-mesh, 900-point k-mesh for the density of states, spin-polarised): 2.5 min on 16 vCPUs (AMD EPYC)."]}}